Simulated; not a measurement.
{"material": "HfNI on MoSeS", "family": "stacked monolayers of unlike semiconductors", "design": {"first": "MoSeS", "second": "HfNI"}, "what": "The band offsets of one monolayer on another. The barrier for an electron is the second sheet's conduction edge less the first's, and for a hole the first's valence edge less the second's. Where a sheet's two faces are of different elements, the one named last faces the other sheet. A polar sheet's free structure may be given either way up. No sheet's stability was tested. Structures are Cartesian, in Å.", "method": "Each free sheet is relaxed in r²SCAN+rVV10 within its structure type, after a rough relaxation in PBEsol. Its band edges against the vacuum are HSE06's, with r²SCAN's shift by spin–orbit coupling. A slightly strained common cell, relaxed in r²SCAN+rVV10, adds the dipole that joining makes. It stands for a twisted or incommensurate stack, on which the spacing and binding depend. The sheets' mixing of states and screening of each other are left out, as are excitons, and an alloy is one ordered cell. All is in VASP, without spin polarisation.", "check_against_measurements": {"summary": "No barrier for electrons was scored against a measurement in this family. Five between dichalcogenides of Mo, W or Pt were missed by 0.07 eV on average (Baranowski 2017, Li 2021, Catanzaro 2023, Zhao 2024, Zhang 2025). The one that was found for another sheet, from MoS₂ into BN, is converted from two measurements for holes that disagree (Xing 2020, Huberich 2026), and the calculation is 1.3 eV under their mean. The barrier for holes failed its check, mostly through doubtful measurements that it missed by up to 2.8 eV, as from WSe₂ into SnS₂ (Zribi 2019). It was 0.4 to 0.5 eV too small into BN from three dichalcogenides (Ulstrup 2019, Sushko 2020, Magorrian 2022), and 0.4 too large from MoSe₂ into PbI₂ (Xiao 2020). From WS₂ into GaS it is 0.97 eV, against 0.58 for stoichiometric GaS and 0.92 for a sulphur-poor film (Lu 2021). The least change below is a guess from those misses. No binding energy was checked.", "properties": {"barrier for electrons": {"bar": "unchecked", "least_change_taken_as_resolved": "0.6 eV"}}, "failed": {"barrier for holes": "an error in a change of 1.12 eV, against a bar of 0.35 and 1.07 for predicting no change, mostly through three doubtful measurements among nine"}}, "caution": "Some of these results are doubtful; see the notes after them.", "first": {"name": "MoSeS", "formula": "MoSeS", "structure_type": "trigonal prisms, like MoS₂", "edges_against_the_facing_vacuum_eV": {"r2SCAN": {"valence": -6.197, "conduction": -4.538}, "HSE06": {"valence": -6.444, "conduction": -4.41}, "HSE06_with_spin_orbit_shift": {"valence": -6.354, "conduction": -4.416}}, "edges_in_this_cell's_zone": ["K", "K"], "gap_eV": 1.938, "least_direct_gap_eV": 1.938, "vacuum_rise_from_far_to_facing_side_eV": 0.748, "before_relaxing": {"symbols": ["S", "Mo", "Se"], "cell": [[3.1571, 0.0, 0.0], [-1.57855, 2.734129, 0.0], [0.0, 0.0, 17.374148]], "positions": [[-0.0, 1.822753, 7.0], [0.0, 0.0, 8.576602], [-0.0, 1.822753, 10.374148]]}, "relaxed": {"symbols": ["S", "Mo", "Se"], "cell": [[3.239897, 0.0, 0.0], [-1.619949, 2.805833, 0.0], [0.0, 0.0, 17.215508]], "positions": [[-0.0, 1.870555, 7.0], [-0.0, 0.0, 8.522285], [-0.0, 1.870555, 10.215508]]}}, "second": {"name": "HfNI", "formula": "HfNI", "structure_type": "like β-ZrNCl", "edges_against_the_facing_vacuum_eV": {"r2SCAN": {"valence": -5.295, "conduction": -4.023}, "HSE06": {"valence": -5.589, "conduction": -3.805}, "HSE06_with_spin_orbit_shift": {"valence": -5.179, "conduction": -3.813}}, "edges_in_this_cell's_zone": ["Γ", "K"], "gap_eV": 1.367, "least_direct_gap_eV": 2.448, "vacuum_rise_from_far_to_facing_side_eV": 0.0, "before_relaxing": {"symbols": ["I", "Hf", "N", "N", "Hf", "I"], "cell": [[3.62, 0.0, 0.0], [-1.81, 3.135012, 0.0], [0.0, 0.0, 21.151908]], "positions": [[1.81, 1.045004, 7.0], [0.0, 0.0, 9.275954], [-0.0, 2.090008, 9.725954], [0.0, 0.0, 11.425954], [-0.0, 2.090008, 11.875954], [1.81, 1.045004, 14.151908]]}, "relaxed": {"symbols": ["I", "Hf", "N", "N", "Hf", "I"], "cell": [[3.686929, 0.0, 0.0], [-1.843465, 3.192975, 0.0], [0.0, 0.0, 20.91939]], "positions": [[1.843465, 1.064325, 7.0], [0.0, -0.0, 9.194117], [0.0, 2.12865, 9.592948], [0.0, -0.0, 11.326442], [0.0, 2.12865, 11.725273], [1.843465, 1.064325, 13.91939]]}}, "alignment": "type II, with electrons in MoSeS and holes in HfNI, 0.89 eV apart", "barriers_from_first_into_second_eV": {"electron": 0.473, "hole": -1.045}, "stack": {"principal_strains": [[-0.0072, -0.0072], [0.0074, 0.0074]], "spacing_A": 3.549, "rigid_binding_meV_per_A2": 16.52, "rise_of_second_sheet_by_the_dipole_eV": -0.13, "before_relaxing": {"symbols": ["S", "Mo", "Se", "S", "Mo", "Se", "S", "Mo", "Se", "S", "Mo", "Se", "I", "Hf", "N", "N", "Hf", "I", "I", "Hf", "N", "N", "Hf", "I", "I", "Hf", "N", "N", "Hf", "I"], "cell": [[6.433042, 0.0, 0.0], [-3.216521, 5.571179, 0.0], [0.0, 0.0, 27.671898]], "positions": [[0.0, 1.857059, 10.215508], [0.0, 0.0, 8.693223], [0.0, 1.857059, 7.0], [-1.60826, 4.642649, 10.215508], [-1.608261, 2.785589, 8.693223], [-1.60826, 4.642649, 7.0], [3.216521, 1.857059, 10.215508], [3.216521, 0.0, 8.693223], [3.216521, 1.857059, 7.0], [1.608261, 4.642649, 10.215508], [1.608261, 2.785589, 8.693223], [1.608261, 4.642649, 7.0], [1.382173, 2.02706, 20.671898], [3.526521, 2.02706, 18.477781], [2.454347, 0.17, 18.07895], [3.526521, 2.02706, 16.345456], [2.454347, 0.17, 15.946625], [1.382173, 2.02706, 13.752508], [-1.834348, 3.884119, 20.671898], [0.31, 3.884119, 18.477781], [-0.762174, 2.02706, 18.07895], [0.31, 3.884119, 16.345456], [-0.762174, 2.02706, 15.946625], [-1.834348, 3.884119, 13.752508], [4.598694, 0.17, 20.671898], [0.31, 0.17, 18.477781], [2.454347, 3.884119, 18.07895], [0.31, 0.17, 16.345456], [2.454347, 3.884119, 15.946625], [4.598694, 0.17, 13.752508]]}, "relaxed": {"symbols": ["S", "Mo", "Se", "S", "Mo", "Se", "S", "Mo", "Se", "S", "Mo", "Se", "I", "Hf", "N", "N", "Hf", "I", "I", "Hf", "N", "N", "Hf", "I", "I", "Hf", "N", "N", "Hf", "I"], "cell": [[6.433042, 0.0, 0.0], [-3.216521, 5.571179, 0.0], [0.0, 0.0, 27.675052]], "positions": [[-0.004358, 1.856941, 10.234161], [-0.000973, 0.000319, 8.701385], [-0.00074, 1.857223, 7.000505], [-1.606424, 4.647902, 10.22692], [4.824078, 2.786938, 8.702323], [-1.607823, 4.643534, 7.0], [3.218073, 1.857535, 10.23719], [3.218828, 0.000876, 8.701819], [3.216805, 1.857291, 7.00067], [1.609509, 4.636847, 10.231133], [1.607906, 2.782883, 8.702846], [1.608471, 4.64133, 7.000265], [1.382062, 2.026845, 20.674955], [3.526553, 2.027096, 18.485379], [2.454056, 0.169609, 18.091367], [3.52545, 2.026497, 16.364813], [2.454645, 0.170486, 15.968773], [1.384023, 2.028233, 13.777864], [-1.834404, 3.884048, 20.675052], [0.310052, 3.884075, 18.484699], [-0.762286, 2.02727, 18.091208], [0.31052, 3.8844, 16.362311], [-0.76274, 2.027273, 15.968027], [-1.835598, 3.877941, 13.786645], [4.598658, 0.169768, 20.67498], [0.309946, 0.170168, 18.484678], [2.454312, 3.88448, 18.091333], [0.310107, 0.170324, 16.362238], [2.454845, 3.88378, 15.968541], [4.598175, 0.175174, 13.781024]]}}, "notes_on_the_results": {"warnings": ["One barrier is too near zero for this method to settle the type of alignment."]}, "run_times": ["r²SCAN+rVV10 relaxation of a free sheet in VASP, on 10×10 k-points (3 atoms): 259 s on 16 vCPUs (AMD EPYC).", "r²SCAN and HSE06 bands of a free sheet in VASP, on 18×18 k-points (3 atoms): 279 s on 16 vCPUs (Intel Xeon).", "r²SCAN bands of a free sheet with spin–orbit coupling in VASP, on 36×36 k-points (3 atoms): 435 s on 16 vCPUs (Intel Xeon).", "r²SCAN+rVV10 relaxation of a free sheet in VASP, on 9×9 k-points (6 atoms): 476 s on 16 vCPUs (Intel Xeon).", "r²SCAN and HSE06 bands of a free sheet in VASP, on 12×12 k-points (6 atoms): 1,284 s on 16 vCPUs (AMD EPYC).", "r²SCAN bands of a free sheet with spin–orbit coupling in VASP, on 24×24 k-points (6 atoms): 400 s on 16 vCPUs (AMD EPYC).", "r²SCAN+rVV10 search for the stack's spacing in VASP, on 4×4 k-points (30 atoms): 432 s on 16 vCPUs (AMD EPYC).", "r²SCAN+rVV10 relaxation of the stack in VASP, on 4×4 k-points (30 atoms): 936 s on 16 vCPUs (AMD EPYC).", "r²SCAN+rVV10 energy and dipole of the stack in VASP, on 4×4 k-points (30 atoms): 406 s on 16 vCPUs (AMD EPYC).", "r²SCAN+rVV10 energy and dipole of the stack's lower sheet in VASP, on 4×4 k-points (12 atoms): 239 s on 16 vCPUs (Intel Xeon).", "r²SCAN+rVV10 energy and dipole of the stack's upper sheet in VASP, on 4×4 k-points (18 atoms): 516 s on 16 vCPUs (AMD EPYC)."]}